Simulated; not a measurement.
{"formula": "FeInTeO6", "space_group": "P4_2nm", "property": "altermagnetism and spin splitting", "method": {"name": "r²SCAN+U (U = 2.5 eV on Fe)", "program": "dft", "known_error": "Its classing of a given order agreed with a second analysis for all 137 antiferromagnets in our tests, so it is as sure as the calculated order and structure."}, "notes": ["These values belong to the calculated collinear order, which may well not be the real one, and another order would have others.", "In the calculated order, spins are opposed in half of the Fe–Fe pairs at 4.72 Å and in half at 5.75 Å. The real crystal's pattern can be another.", "The values leave out spin–orbit coupling.", "The remaining notes are on the crystal's structure and ground state.", "In our tests on oxides, the gap in r²SCAN with a U missed measured ones by 0.5 eV on average, and was about as often too wide as too narrow.", "r²SCAN+U can choose the wrong magnetic order, or give one to a crystal that really has none."], "values": {"is_altermagnet": false, "largest_spin_moment_within_a_sphere_μB": 4.05, "best_other_order_less_best_altermagnet_meV_per_magnetic_atom": -9.5}, "structure": {"cell": {"a": 4.716, "c": 9.378}, "sites": [["Fe", "2a", 0, 0, 0], ["In", "2a", 0, 0, 0.3302], ["Te", "2a", 0, 0, 0.6645], ["O", "4c", 0.182, 0.182, 0.8249], ["O", "4c", 0.1966, 0.1966, 0.5135], ["O", "4c", 0.2101, 0.2101, 0.1571]], "relaxed_in": "r²SCAN+U (U = 2.5 eV on Fe)", "starting_structure": "a calculated one from the Alexandria database"}, "ground_state": {"method": "r²SCAN+U", "program": "dft", "energy_above_hull_meV_per_atom": 25, "magnetic_order": "antiferromagnetic"}, "notes_on_the_results": {"notes": ["It isn't an altermagnet, since a translation takes one spin's atoms to the other's, which makes the two spins' bands the same at every k-point. Of the orders that were searched, the best altermagnet lies 9.5 meV per Fe higher."]}}